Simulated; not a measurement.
{"formula": "MgZnSe2", "space_group": "P-4m2", "property": "a dopant's or impurity's charge states, levels and formation energy", "of": {"defect": "O on Se's site"}, "series": ["Guests on Se's site in MgZnSe2 (P-4m2)", "O on Se's site in different crystals"], "results": {"r²SCAN+rVV10": {"method": {"name": "r²SCAN+rVV10 supercell at one k-point, searched from several starting structures in PBEsol, corrected for its size, and set against HSE06's band edges, with the energies of the states that are stable or nearly so from a larger supercell of 96 atoms", "program": "VASP 6.6.1 for the supercells and the alignment of the band edges, and our DFT code for the host's permittivities, gap in HSE06 and competing phases, with our own scripts for the search, the relaxations and the size correction", "known_error": "As it's run here, against 16 measured levels of s and p elements on a site (12 in Si or Ge), this method was 0.09 eV off on average, or 7% of the gap (34% at worst), where guessing mid-gap is 31% off. That passed our mark. It gave no value for 2 more. The tests of the method as it's run here weren't blind: the calculation, and our rules for which values count, were refined after results on those cases had been seen, though nothing was fitted to them. Formation energies were checked only for 8 interstitial 3d metals in Si, and were 0.43 eV (16%) from measured ones on average, and mostly too low.", "formation_energies": "They are VASP's, all raised by 0.10 eV, which is our DFT code's difference from it on single points at a charge of 0, each with its own elements. That is because VASP's PAW files here are lighter."}, "values": {"host_band_gap_in_HSE06_eV": 2.94, "stable_charges": [0], "transition_levels": [], "formation_energy_with_fermi_level_at_valence_band_top_eV": {"+2": 2.56, "0": 1.9, "-1": 5.17, "-2": 8.4}, "formation_energy_with_fermi_level_in_mid_gap_eV": 1.9, "growth_for_these_energies": {"favours_the_defect": "most", "chemical_potentials_from_elements_at_0_K_eV": {"O": -3.18, "Se": -0.07}, "in_equilibrium_with": ["the phases into which the crystal would decompose, in its place", "solid MgSe from the Materials Project", "solid MgO from the Materials Project"]}}, "bader_charges": {"method": "Bader's partition of r²SCAN+rVV10's density in our DFT code, on VASP's structures and spins, in units of e. They are usually much smaller than formal charges.", "by_the_cell's_charge": {"0": {"guest": -1.52, "atom_that_it_replaces": -1.25, "nearest_neighbours": [{"element": "Mg", "count": 2, "mean_charge": 1.68, "in_the_perfect_crystal": 1.65}, {"element": "Zn", "count": 2, "mean_charge": 0.95, "in_the_perfect_crystal": 0.85}]}}}, "second_code": {"method": "Our DFT code repeated the stable states in r²SCAN+rVV10 as single points on VASP's structures and spins, with its own PAW files and its own energies of the elements. It then searched each for a lower electronic state, with the spin free and the atoms held. The structures, the band edges, any change in a larger supercell and any hydrogen-like estimate are taken from the first calculation, so those aren't checked.", "formation_energy_from_the_elements_in_mid_gap": {"VASP_eV": -1.31, "dft_eV": -1.21, "difference_as_percent": 7.7}, "search_by_charge": {"0": "It found no state more than 0.05 eV lower."}}}, "HSE06": {"method": {"name": "HSE06 supercell at one k-point, with the atoms relaxed from where r²SCAN+rVV10 left them after a search in PBEsol, and corrected for its size, with r²SCAN+rVV10's changes of energy in a larger supercell of 96 atoms", "program": "Our DFT code, after the semilocal runs in VASP 6.6.1, with our own scripts for the search, the relaxations and the size correction", "known_error": "As it's run here, against 18 measured levels of s and p elements on a site (13 in Si or Ge), this method was 0.08 eV off on average, or 9% of the gap (36% at worst), and mostly too high, where guessing mid-gap is 32% off. That passed our mark. The tests of the method as it's run here weren't blind: the calculation, and our rules for which values count, were refined after results on those cases had been seen, though nothing was fitted to them."}, "values": {"host_band_gap_eV": 2.94, "stable_charges": [0], "transition_levels": []}}, "DD-RSH-CAM": {"method": {"name": "DD-RSH-CAM supercell at one k-point, with the atoms relaxed from where r²SCAN+rVV10 left them after a search in PBEsol, and corrected for its size, with r²SCAN+rVV10's changes of energy in a larger supercell of 96 atoms", "program": "Our DFT code, after the semilocal runs in VASP 6.6.1, with our own scripts for the search, the relaxations and the size correction", "known_error": "As it's run here, against 16 measured levels of s and p elements on a site (13 in Si or Ge), this method was 0.10 eV off on average, or 10% of the gap (42% at worst), and mostly too high, where guessing mid-gap is 31% off. That passed our mark. It gave no value for 2 more. The tests of the method as it's run here weren't blind: the calculation, and our rules for which values count, were refined after results on those cases had been seen, though nothing was fitted to them."}, "values": {"host_band_gap_eV": 3.75, "stable_charges": [2, 0], "further_charges_may_be_stable": true, "transition_levels": [{"charges": "+2/0", "above_valence_band_eV": 0.17, "below_conduction_band_eV": 3.58}]}}}, "agreement": "The functionals r²SCAN+rVV10, HSE06 and DD-RSH-CAM disagree on whether this defect can turn positive (a donor level): in r²SCAN+rVV10 and HSE06 it is stable at a charge of 0; in DD-RSH-CAM at +2 and 0. A level counts here however deep it is, and needn't dope the crystal. Further charges may be stable in DD-RSH-CAM. No level has a value in two of them. These results aren't independent: the hybrids start from r²SCAN+rVV10's structures and spins, or from each other's, and try no other charge, and r²SCAN+rVV10 takes HSE06's band edges.", "formation_energy_from_the_elements_in_mid_gap": {"about": "The guest comes from its element at 0 K, and any atom that it replaces returns to its own, so no compound limits their chemical potentials. The Fermi level is in the middle of HSE06's gap, and each method has its own lowest charge there. The elements have r²SCAN's structures and magnetic orders in each method, but for weak moments and moves worth under 0.05 eV, and any change that r²SCAN found in a larger supercell is added in each. Unless it's noted otherwise, the r²SCAN and rev-vdW-DF2 values are VASP's, shifted by our DFT code's difference from it on single points in r²SCAN. The HSE06 value comes from the same code and supercells as its levels, with no dispersion forces. The rev-vdW-DF2 value comes from single points in VASP on r²SCAN's structures and spins, at each charge within 0.5 eV of the lowest in r²SCAN. HSE06's and rev-vdW-DF2's formation energies haven't been checked against measurements.", "r²SCAN+rVV10": {"program": "VASP, shifted towards our DFT code", "charge": 0, "energy_eV": -1.21}, "HSE06": {"program": "our DFT code", "charge": 0, "energy_eV": -1.08, "by_charge_with_fermi_level_at_valence_band_top_eV": {"0": -1.08}}, "rev-vdW-DF2": {"program": "VASP, shifted towards our DFT code", "charge": 0, "energy_eV": -1.67}, "agreement": {"on_the_sign": "they agree", "spread_eV": 0.59, "spread_as_percent_of_the_mean_size": 45}}, "explaining_quantities": {"about": "These are for the first supercell, and the charges that came out stable, except those whose energy is only an estimate. Each functional relaxes from the last one's structure, and stops once it's predicted to gain under 8 meV more (16 in r²SCAN, after its first step), so distances may be a few hundredths of an Å off its own minimum, or still the last one's. One k-point can split bonds that should be equal, by as much as 6% for a soft centre in a narrow gap, and so a splitting of that size doesn't show a real distortion. A guest's move off its site may be false too. Orbitals are Kohn–Sham ones at the supercell's one k-point, which misses the band edges, and count from that functional's own valence-band top with no correction for the cell's charge, so they aren't transition levels. The nearest atoms needn't all be bonded.", "host_band_edges_on_r²SCAN+rVV10's_structure_with_the_mean_potentials_aligned": {"r²SCAN+rVV10": {"valence_band_top_eV": 0.0, "conduction_band_bottom_eV": 2.42}, "HSE06": {"valence_band_top_eV": -0.35, "conduction_band_bottom_eV": 2.6}}, "host_static_permittivity_in_r²SCAN_principal_values": [7.8, 8.1, 8.1], "r²SCAN+rVV10": {"moments_and_shares": "within VASP's atomic spheres", "nearest_atoms_of_the_replaced_atom_Å": {"Zn": [2.47, 2.47], "Mg": [2.55, 2.55]}, "by_charge": {"0": {"no_atom_moved_in_this_functional": true, "nearest_atoms_Å": {"Mg": [2.04, 2.04], "Zn": [2.11, 2.13]}, "guest_off_its_site_Å": 0.05, "largest_move_of_a_host_atom_Å": 0.49, "the_cell's_moment_μB": 0, "highest_filled_orbital": {"eV": -0.17, "percent_on_the_guest": 0}, "lowest_empty_orbital": {"eV": 2.86, "percent_on_the_guest": 7}}}}, "HSE06": {"moments_and_shares": "Hirshfeld's and Voronoi's, in our DFT code", "nearest_atoms_of_the_replaced_atom_Å": {"Zn": [2.47, 2.47], "Mg": [2.54, 2.54]}, "by_charge": {"0": {"no_atom_moved_in_this_functional": true, "nearest_atoms_Å": {"Mg": [2.03, 2.04], "Zn": [2.11, 2.13]}, "guest_off_its_site_Å": 0.05, "largest_move_of_a_host_atom_Å": 0.49, "the_cell's_moment_μB": 0, "highest_filled_orbital": {"eV": -0.19, "percent_on_the_guest": 0}, "lowest_empty_orbital": {"eV": 3.47, "percent_on_the_guest": 8}}}}, "DD-RSH-CAM": {"moments_and_shares": "Hirshfeld's and Voronoi's, in our DFT code", "nearest_atoms_of_the_replaced_atom_Å": {"Zn": [2.48, 2.48], "Mg": [2.54, 2.54]}, "by_charge": {"+2": {"nearest_atoms_Å": {"Se": [1.8], "Mg": [1.99, 1.99], "Zn": [3.22]}, "guest_off_its_site_Å": 1.23, "largest_move_of_a_host_atom_Å": 1.6, "the_cell's_moment_μB": 0, "highest_filled_orbital": {"eV": -0.16, "percent_on_the_guest": 0}, "lowest_empty_orbital": {"eV": 3.59, "percent_on_the_guest": 16}}, "0": {"nearest_atoms_Å": {"Mg": [2.02, 2.02], "Zn": [2.11, 2.13]}, "guest_off_its_site_Å": 0.04, "largest_move_of_a_host_atom_Å": 0.5, "the_cell's_moment_μB": 0, "highest_filled_orbital": {"eV": -0.18, "percent_on_the_guest": 0}, "lowest_empty_orbital": {"eV": 4.22, "percent_on_the_guest": 9}}}}}, "structure": {"host": {"relaxed_in": "r²SCAN+rVV10", "relaxed_by": "our DFT code", "cell": {"a": 4.081, "c": 5.816}, "sites": [["Mg", "1a", 0, 0, 0], ["Zn", "1c", 0.5, 0.5, 0.5], ["Se", "2g", 0, 0.5, 0.2628]], "starting_structure": "an ordered model of a disordered alloy, made by putting other elements into a structure from the Materials Project or the Crystallography Open Database and relaxing it with the learned potential PET-OMat"}, "defect_in_r²SCAN+rVV10": {"supercell_vectors_Å": [[-4.081, -8.161, -5.816], [4.081, -8.161, 5.816], [-8.161, 4.081, 5.816]], "the_16_nearest_atoms_from_the_guest_by_charge_Å": {"0": [["Mg", 0.0, 1.69, -1.13], ["Mg", 0.02, -1.69, -1.14], ["Zn", -1.72, 0.0, 1.22], ["Zn", 1.74, -0.01, 1.23], ["Se", -1.98, 1.98, 2.73], ["Se", -1.98, -1.99, 2.72], ["Se", 1.97, 1.98, 2.73], ["Se", 1.97, -2.0, 2.73], ["Se", 3.96, -0.03, 0.01], ["Se", -3.98, 0.02, 0.08], ["Se", 1.95, 2.0, -2.87], ["Se", -1.94, -1.99, -2.89], ["Se", 0.04, 4.02, 0.04], ["Se", -1.95, 2.01, -2.89], ["Se", 0.01, -4.03, 0.03], ["Se", 1.97, -2.01, -2.89]]}}}, "notes": {"on all the methods": ["Charges from +2 to −2 were calculated, in a supercell of 48 atoms whose images lie 10.8 Å apart. There, at one mean-value k-point, away from Γ, VASP relaxed 52 defect structures with PBEsol, and then, with r²SCAN+rVV10, the best at each charge that the defect held. A relaxation stops, often at its first step in the second functional, once it is predicted to gain under 4 meV more in the first or 8 meV in the second (16 after its first step), and that gain is counted. One that runs out of steps may have up to 50 meV left. The size correction (after Kumagai and Oba) uses a static permittivity of 7.8 to 8.1 by axis. Of the structures in PBEsol, 24 began from random distortions, at charges of 0 and −1. Where PBEsol left other forms near the best there, the lowest few were relaxed in r²SCAN+rVV10 too. Last, three in PBEsol began from the best structure of a nearby charge. That stage found no clearly lower state that is counted.", "An electron that might trap itself beside it wasn't sought.", "Only the nearest neighbours are listed, so longer bonds may be left out.", "Every value leaves out spin–orbit coupling, which in r²SCAN+rVV10 narrows the host's gap by 0.12 eV (5%).", "The host was relaxed with its symmetry kept. On a coarser k-mesh that both codes took, VASP's gap with the supercell's PAW files differs from our DFT code's in HSE06 by −0.015 eV (−0.5%), and in DD-RSH-CAM by −0.023 eV (−0.6%).", "DD-RSH-CAM's share of exact exchange comes from the electronic permittivity in r²SCAN, and wasn't made self-consistent. Fitted to the screening in the random-phase approximation on r²SCAN's bands, its inverse range is 1.19 Å⁻¹.", "The search can still miss a lower structure. In 91 settled defects of a random sample, twelve further random starting structures at each charge that they held lowered the least energy at some Fermi level by over 0.1 eV in 11, in r²SCAN's first supercell. The median of those falls was 0.4 eV (17% of the gap), and the largest 1.9 eV. Counting unstable charges too, 27 of 424 states fell by over 0.1 eV. This record's values include no such further random structures.", "To scale any error here, 0.1 eV is 3.4% of this crystal's gap in HSE06. The tests and other runs of ours that the methods' notes cite mostly used earlier builds of the programs."], "on r²SCAN+rVV10": ["Aligned by the mean electrostatic potential, HSE06's valence-band top lies 0.35 eV below r²SCAN+rVV10's, and its conduction-band bottom 0.17 eV above r²SCAN+rVV10's, whose gap is 2.42 eV with the supercell's settings. Unless it is said below, a deep level stays put while those edges move, so its depth changes by that edge's shift.", "With r²SCAN+rVV10, VASP also relaxed the states that are stable or nearly so in a larger supercell, of 96 atoms whose images lie 14.2 Å apart, and corrected them likewise. That changed their energies by −0.03 eV at 0. The results include those changes, while the structures are the first cell's. Any other charge takes the change of the nearest one that was repeated. Counting from the valence-band top, the first cell alone gave no level in the gap.", "The defect is neutral at every Fermi level, with no level in the gap. No positive state was found to be stable in the gap (though the crossing (+2/0) lies only 0.33 eV inside the valence band). No negative state was found to be stable in the gap (though the crossing (0/−1) lies only 0.33 eV inside the conduction band).", "At a charge of 0, it has 2 Mg at 2.04 Å and 2 Zn at 2.12 Å, where Se had 2 Zn at 2.46 Å and 2 Mg at 2.55 Å.", "At a charge of −2 it or the atoms near it can rearrange, but the best such structure that was found misses being stable by 0.62 eV where it comes nearest: it has 1 Zn at 1.89 Å and 2 Mg at 1.93 Å, where Se had 2 Zn at 2.46 Å and 2 Mg at 2.55 Å (of which 1 Zn is now 3.07 Å away), and lies 1.1 Å off the site, and one Zn atom has moved 0.8 Å towards the defect's site.", "These energies put the crystal 29 meV per atom above its competing phases of other formulas, which is within the functional's error, so it is taken as level with them, which narrows the chemical potentials' range or fixes them.", "O₂ is taken as no richer than at 1000 K and 1 bar, and all else is at 0 K.", "HSE06 often makes so wide a gap too narrow, by a few tenths of an eV or, in the widest, by over 2 eV, so levels may lie further from one edge or both than is given, and one just inside the true gap may be missed. The edges' error also passes into the formation energies of charged states, and of those with a shallow or localised carrier.", "The chemical potentials rest on energies at 0 K in r²SCAN+rVV10, by our DFT code, of the elements, the host and any competing phases, each relaxed within its symmetry and searched for lower magnetic states in small cells. Those phases were picked from lists of known and predicted crystals by earlier calculations and learned potentials' estimates, so one may have been missed. Unmeasured cells that seem to be only the host with a little of the guest weren't counted.", "The formation energy depends only on the difference between the two chemical potentials, and other pairs may give the same."], "on HSE06": ["Our DFT code then relaxed the perfect cell and four of the defect's structures in HSE06, on the same lattice but without dispersion forces. The perfect cell's atoms moved by up to 0.01 Å, which gained 0.00 eV, and the defect's structures were given the same moves beforehand. The valence-band top and the gap of 2.94 eV are HSE06's by our DFT code for the crystal's own cell, whose atoms were relaxed likewise, but on a k-mesh and with its symmetry kept. That hardly changed the gap.", "At each structure's end our DFT code searched for a lower electronic state, with the net spin free. The atoms were held in that search, so it can miss a state that is lower only once they have moved. For the states that count it found none more than 0.03 eV lower.", "With r²SCAN+rVV10, VASP also relaxed the states that are stable or nearly so in a larger supercell, of 96 atoms whose images lie 14.2 Å apart, and corrected them likewise. That changed their energies by −0.03 eV at 0. HSE06 wasn't run in that cell, and its energies at those charges are given the same changes. Any other charge takes the change of the nearest one that was repeated.", "The defect is neutral at every Fermi level, with no level found in the gap. No positive state was found to be stable in the gap (though the crossing (+2/0) lies only 0.17 eV inside the valence band). No negative state was found to be stable in the gap (though the crossing (0/−1) lies only 0.44 eV inside the conduction band).", "Counting from the valence-band top, the study from r²SCAN+rVV10's energies, in the same gap, has no level in the gap.", "At a charge of 0, it has 2 Mg at 2.04 Å and 2 Zn at 2.12 Å, where Se had 2 Zn at 2.47 Å and 2 Mg at 2.55 Å.", "At a charge of +2 it can rearrange, but the best such structure that was found misses being stable by 0.35 eV where it comes nearest: it has 1 Se at 1.84 Å and 2 Mg at 2.00 Å, where Se had 2 Zn at 2.47 Å and 2 Mg at 2.55 Å (of which 2 Zn are now 3.21 to 4.33 Å away), and lies 1.2 Å off the site, and one Se atom has moved 1.6 Å towards the defect's site.", "The defect's own relaxation in HSE06 gained 0.01 eV at +2, 0.00 eV at 0, 0.01 eV at −1 and 0.01 eV at −2.", "HSE06 often makes so wide a gap too narrow, by a few tenths of an eV or, in the widest, by over 2 eV, so levels may lie further from one edge or both than is given, and one just inside the true gap may be missed."], "on DD-RSH-CAM": ["Our DFT code then relaxed the perfect cell and four of the defect's structures in DD-RSH-CAM, on the same lattice but without dispersion forces. The perfect cell's atoms moved by up to 0.02 Å, which gained 0.04 eV, and the defect's structures were given the same moves beforehand. The valence-band top and the gap of 3.75 eV are DD-RSH-CAM's by our DFT code for the crystal's own cell, whose atoms were relaxed likewise, but on a k-mesh and with its symmetry kept. That widened the gap by 0.01 eV. DD-RSH-CAM's share of exact exchange falls from 100% at short range to 19% at long range, which is the inverse of the crystal's electronic permittivity, and is half way between at 0.4 Å.", "At each structure's end our DFT code searched for a lower electronic state, with the net spin free. The atoms were held in that search, so it can miss a state that is lower only once they have moved. For the states that count it found none more than 0.03 eV lower.", "With r²SCAN+rVV10, VASP also relaxed the states that are stable or nearly so in a larger supercell, of 96 atoms whose images lie 14.2 Å apart, and corrected them likewise. That changed their energies by −0.03 eV at 0. DD-RSH-CAM wasn't run in that cell, and its energies at those charges are given the same changes. Any other charge takes the change of the nearest one that was repeated.", "As the Fermi level rises through the gap, the defect's charge goes from +2 to 0. (+2/0) lies 0.17 eV above the valence-band top and 3.58 eV below the conduction-band bottom. It takes more than one electron at once, and there the charge +1 lies at most 0.17 eV higher (which is what a free hole adds to the charge of 0), so the size of any negative U isn't known. No negative state was found to be stable in the gap (though the crossing (0/−1) lies only 0.16 eV inside the conduction band).", "Counting from the valence-band top, the study from r²SCAN+rVV10's energies, in HSE06's gap of 2.9 eV, has no level in the gap.", "At a charge of 0, it has 2 Mg at 2.02 Å and 2 Zn at 2.12 Å, where Se had 2 Zn at 2.47 Å and 2 Mg at 2.54 Å. At a charge of +2, it has 1 Se at 1.80 Å and 2 Mg at 1.99 Å, where Se had 2 Zn at 2.47 Å and 2 Mg at 2.54 Å (of which 2 Zn are now 3.22 to 4.35 Å away), and lies 1.2 Å off the site, and one Se atom has moved 1.6 Å towards the defect's site.", "At a charge of −2 it can rearrange, but the best such structure that was found misses being stable by 0.26 eV where it comes nearest: it has 1 Zn at 1.87 Å and 2 Mg at 1.89 Å, where Se had 2 Zn at 2.47 Å and 2 Mg at 2.54 Å (of which 1 Zn is now 3.10 Å away), and lies 1.1 Å off the site, and 2 Mg atoms have moved 0.7 Å towards the defect's site.", "The defect's own relaxation in DD-RSH-CAM gained 0.04 eV at +2, 0.01 eV at 0, 0.02 eV at −1 and 0.03 eV at −2.", "That near the valence-band top, and at so high a charge, (+2/0) may not lie in the gap at all, given the error of the correction for the cell's size."]}, "run_times": ["HSE06 single point, with a search for lower states, in our DFT code (48 atoms): 539 s on 8 vCPUs (AMD EPYC).", "HSE06 relaxation, with a search for lower states, in our DFT code, 5 runs (48 atoms): 317 to 576 s each on 8 vCPUs (AMD EPYC).", "HSE06 band edges of the host in our DFT code, 2 runs (4 atoms): 9 to 10 s each on 16 vCPUs (AMD EPYC).", "HSE06 relaxation of the host's own cell in our DFT code (4 atoms): 27 s on 8 vCPUs (Intel Xeon).", "DD-RSH-CAM single point, with a search for lower states, in our DFT code (48 atoms): 453 s on 8 vCPUs (AMD EPYC).", "DD-RSH-CAM relaxation, with a search for lower states, in our DFT code, 5 runs (48 atoms): 566 to 1,077 s each on 8 vCPUs (AMD EPYC, Intel Xeon).", "DD-RSH-CAM band edges of the host in our DFT code, 2 runs (4 atoms): 13 s each on 16 vCPUs (AMD EPYC).", "DD-RSH-CAM relaxation of the host's own cell in our DFT code (4 atoms): 16 s on 8 vCPUs (Intel Xeon).", "HSE06 single point of a reference in our DFT code, 2 runs (2 to 3 atoms): 10 to 26 s each on 8 vCPUs (AMD EPYC).", "r²SCAN+rVV10 single point, with a search for lower states, in our DFT code, 2 runs (48 atoms): 38 to 47 s each on 8 vCPUs (AMD EPYC).", "r²SCAN+rVV10 single point of a reference in our DFT code, 2 runs (2 to 3 atoms): 4 to 19 s each on 8 vCPUs (AMD EPYC)."]}